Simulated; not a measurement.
{"formula": "Rb3Ti3Te11", "space_group": "P2_1/c", "property": "magnetic ground state among collinear orders", "method": {"name": "r²SCAN+rVV10", "program": "dft", "known_error": "On insulators without a U in our tests, it told rightly whether a magnet has a net moment or is an antiferromagnet in 124 of 135, missed measured ordered moments by 0.4 μB on average, and gave an order to 9 of 22 that really have none. Its competing phases and elements may have used any of our builds. Put on one zero, their energies agreed within 0.13 meV per atom in nine of ten, but about one magnetic run in fifty ended in another state."}, "notes": ["The moments are spins alone, and a site's is that within a sphere whose radius is about 0.4 of its atom's shortest bond.", "A label such as Ti1 counts that element's sites, in the structure's order.", "The values with spin–orbit coupling rest on a further run, with no atom moved and the spins started along c. All the others leave it out.", "Without a U, the gap in r²SCAN+rVV10 of a compound with moments on an open d shell can be several times too narrow."], "caution": "Some of these results are doubtful; see the notes after them.", "structure": {"cell": {"a": 10.624, "b": 15.106, "c": 17.771, "beta": 123.65}, "sites": [["Rb", "4e", 0.0726, 0.0266, 0.1463], ["Rb", "4e", 0.2104, 0.6214, 0.9428], ["Rb", "4e", 0.4262, 0.1109, 0.8759], ["Ti", "4e", 0.1499, 0.7002, 0.1824], ["Ti", "4e", 0.1616, 0.216, 0.9785], ["Ti", "4e", 0.4541, 0.1879, 0.175], ["Te", "4e", 0.0563, 0.2089, 0.8038], ["Te", "4e", 0.0841, 0.1055, 0.4736], ["Te", "4e", 0.0926, 0.5328, 0.2246], ["Te", "4e", 0.1381, 0.693, 0.5508], ["Te", "4e", 0.1891, 0.2157, 0.6327], ["Te", "4e", 0.2856, 0.0598, 0.0435], ["Te", "4e", 0.3286, 0.6644, 0.3719], ["Te", "4e", 0.3568, 0.6593, 0.7361], ["Te", "4e", 0.3548, 0.5657, 0.1907], ["Te", "4e", 0.4134, 0.1491, 0.3142], ["Te", "4e", 0.4397, 0.2007, 0.5409]], "relaxed_in": "r²SCAN+rVV10", "starting_structure": "a measured one from the Crystallography Open Database"}, "values": {"magnetic_order": "antiferromagnetic", "kind_of_order_is_decided_in_this_method": false, "net_moment_μB_per_formula_unit": 0.0, "site_moments_μB": {"Ti1": [0.21, -0.21], "Ti2": [0.35, -0.35], "Ti3": [0.37, -0.37]}, "with_spin_orbit": {"sizes_of_spin_moments_μB": {"Ti": {"from": 0.21, "to": 0.37}}}, "without_it_on_the_same_k_points": {"sizes_of_spin_moments_μB": {"Ti": {"from": 0.2, "to": 0.37}}}, "list_of_orders": [{"order": "spins opposed in none of the Ti2–Ti3 pairs at 6.54 Å, all of the Ti2–Ti2 pairs at 7.61 Å and all of the Ti2–Ti3 pairs at 7.71 Å", "energy_meV_per_magnetic_atom": -0.2}, {"order": "the ground state's order (spins opposed in none of the Ti2–Ti3 pairs at 6.54 Å, all of the Ti2–Ti2 pairs at 7.61 Å and none of the Ti2–Ti3 pairs at 7.71 Å)", "energy_meV_per_magnetic_atom": -0.1}, {"order": "spins opposed in none of the Ti2–Ti3 pairs at 6.54 Å, none of the Ti2–Ti2 pairs at 7.61 Å and all of the Ti2–Ti3 pairs at 7.71 Å", "energy_meV_per_magnetic_atom": -0.1}, {"order": "parallel spins", "energy_meV_per_magnetic_atom": 0}]}, "ground_state": {"method": "r²SCAN+rVV10", "program": "dft", "energy_above_hull_meV_per_atom": 0}, "notes_on_the_results": {"notes": ["By their coarse meshes of k-points, the list's energies can be several meV off.", "The magnetic order is undecided, since the lowest states are too close to rank with confidence. One of them has a net moment of 1.0 μB per formula unit, and the values are for another. Spins are parallel out to 6.54 Å, and opposed in all of the Ti2–Ti2 pairs at 7.61 Å and in none of the Ti2–Ti3 pairs at 7.71 Å. The spins form (010) layers 1.4 to 6.1 Å apart, two up and two down.", "This is the lowest state found from 50 collinear starts. The list's distances and energies, per Ti, are from rougher runs with fewer k-points, on the structure relaxed from parallel spins. With the full k-points, and relaxed only where that promised a gain, this state lies 0.1 meV per Ti below parallel spins. Relaxing this order promised next to no gain, so its structure is the one to which the parallel start relaxed. The order that is lowest in the list has no final run to set against this one, so the pattern of the opposed spins is in doubt. In the rougher runs, an opposed order at +2.3 meV per Ti has a gap in r²SCAN+rVV10 that is 0.12 eV wider than parallel spins'. The list leaves out further states, from +1.1 up.", "The ground state's band edges weren't searched for again with spin–orbit coupling, so its gap with that may be too wide."]}}